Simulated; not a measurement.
{"formula": "CaAsSe3", "space_group": "P2_1/c", "property": "refractive index and optical absorption", "method": {"name": "r²SCAN+rVV10 by independent particles, moved to HSE06's gap, without excitons, local fields, phonons or spin–orbit coupling", "program": "dft", "known_error": "In our tests on 54 crystals with direct gaps over 1.2 eV, it missed the refractive index measured below the gap by 3% on average, while Abbe numbers were about a quarter too high, and absorption near the edge was often only half the measured."}, "notes": ["Local fields, which are strong in a molecule or a molecular ion, would lower the index most along its bonds, and can halve the birefringence.", "The onsets share the error of HSE06's gap. In our tests on 150 semiconductors to which it gave 1 to 4 eV, HSE06 missed the measured gap by 0.3 eV on average, and was up to about 1 eV too narrow in ionic ones.", "Coordinates of k are in the reciprocal axes of the conventional cell.", "The remaining notes are on the crystal's structure and ground state.", "The gap in r²SCAN+rVV10 is typically 20 to 30% too narrow, by our tests."], "structure": {"cell": {"a": 6.979, "b": 7.603, "c": 11.728, "beta": 123.74}, "sites": [["Ca", "4e", 0.2126, 0.1159, 0.2535], ["As", "4e", 0.1427, 0.6128, 0.0697], ["Se", "4e", 0.0978, 0.1782, 0.932], ["Se", "4e", 0.2845, 0.7116, 0.9442], ["Se", "4e", 0.41, 0.0214, 0.7753]], "relaxed_in": "r²SCAN+rVV10", "starting_structure": "a calculated one from the Alexandria database"}, "values": {"refractive_index_at_long_wavelengths": 2.75, "electronic_permittivity": 7.57, "refractive_index_at_589_nm": 3.14, "refractive_index_at_589_nm_by_polarisation": {"at 13° from a": 3.03, "along b": 3.11, "at 47° from c": 3.28}, "birefringence_at_long_wavelengths": 0.114, "birefringence_at_589_nm": 0.254, "abbe_number": null, "onset_of_direct_absorption_at_1_per_μm_eV": 2.47, "onset_above_band_gap_eV": 0.18, "onset_of_direct_absorption_at_10_per_μm_eV": 2.58, "direct_absorption_at_589_nm_per_μm": 0, "efficiency_of_an_ideal_solar_cell_0.5_μm_thick_by_direct_absorption_percent": 11.9}, "ground_state": {"method": "r²SCAN+rVV10", "program": "dft", "energy_above_hull_meV_per_atom": 69, "magnetic_order": "none"}, "notes_on_the_results": {"notes": ["Every transition is moved up by 0.56 eV, which makes the least direct gap 2.47 eV, as in HSE06. The band gap in HSE06 is 2.29 eV, and without phonons nothing is absorbed between the two.", "The transition across r²SCAN+rVV10's least direct gap, at a point near k = (0.15, 0.05, −0.13), is weak: its Kane energy 2|p|²/m is 0.21 eV, as a mean over polarisations. The first transition at that point whose mean Kane energy is 1 eV or more lies 0.90 eV higher.", "The polarisations' onsets lie close together: their spread, from where one reaches 1 per μm to where all do, is 0.04 eV.", "Up to 9 eV, the mean ε₂, smoothed by 0.1 eV, has peaks of 6.5 at 2.8 eV, 6.8 at 3.4 eV and 10 at 6.0 eV.", "The mean index rises by 0.8388 from 656 to 486 nm, for an Abbe number of 2.6, which doesn't count, since the crystal absorbs at or near those wavelengths.", "Sunlight (AM1.5G) offers 9.1 mA/cm² above the band gap of 2.29 eV, of which a film 500 nm thick on a mirror, with no reflection at its front, absorbs 6.5 by direct transitions. With only the radiative loss of a perfect absorber with that gap, a film's efficiency would be 11.9%."]}, "run_times": {"this_property": ["HSE06 single point with band energies (20 atoms, 24 k-points, bands at 8 k-points): 81 s on 32 vCPUs (Intel Xeon).", "r²SCAN+rVV10 single point with independent-particle optics (20 atoms, 36 k-points, 18-point k-mesh for the optics, 260 bands, k·p interpolation between the k-points): 59 s on 16 vCPUs (Intel Xeon).", "r²SCAN+rVV10 single point with independent-particle optics (20 atoms, 36 k-points, 1 k-point for the optics, 56 empty bands): 35 s on 16 vCPUs (Intel Xeon).", "Together these used 68 vCPU-minutes."]}}